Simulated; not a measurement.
{"title": "The residual resistivity of PtAl (B20) with vacancies on sites of Pt, 6.2 for each 100 of all its sites, which is 12% of its Pt sites", "composition, at.%": {"Al": 53.3, "Pt": 46.7}, "the perfect crystal": "PtAl (B20), P2_13 (198)", "series": ["The residual resistivity of PtAl (B20) with vacancies on sites of Pt", "The residual resistivity of PtAl (B20) with defects, about 6 for each 100 of all the crystal's sites", "The residual resistivity of aluminides with vacancies on sites of the other element, about 6 for each 100 of all the crystal's sites"], "method": "The Kubo–Greenwood formula, summed by our own script on the levels and velocities of plane-wave PAW DFT in VASP 6.6.1, in r²SCAN, PBEsol and LDA, all on structures that PBEsol relaxed at 400 eV on 2×2×2 k-points. Each method has one self-consistent run on each cell, on 8 other inequivalent k-points, at 400 eV, with a Gaussian smearing of 0.1 eV and the PBE PAW datasets Al and Pt. The runs have no spin, and no moments were tried. A periodic cell conducts perfectly by itself, so each one's conductivity, as a mean over directions, was summed with an added scattering rate η of 0.1 to 0.5 eV (a Lorentzian's half width), and fitted to 1/(ρ + aη) + cη. The result is the cells' mean ρ, and the extrapolation is our own. The atoms are at rest, so it leaves out phonons, as well as grain boundaries, surfaces, spin–orbit coupling and localisation beyond the cell.", "structures found by": "Three supercells of different shapes each had 96 Al and 96 Pt sites. In each, 12 random Pt atoms were taken out. Each cell was shaken and relaxed on the learned potential PET-MAD, and PBEsol then relaxed its atoms and its cell. The disorder is frozen in, and wasn't annealed. We didn't calculate whether the crystal would hold so much, or would hold it in this form, so a real film may instead have other defects, clusters or a second phase.", "our tests": "We compared about 680 of our results with about 3 defects for each 100 sites, in PBEsol, with the dilute limit by another method and program, which they needn't match exactly. In hosts with ample carriers, about 530 defects with no spin gave a median of 0.99 times that limit, with four fifths between 0.78 and 1.22 times, and all between 0.3 and 2.5. Another 70 weak scatterers, whose limit is under 5 µΩ·cm, gave 0.8 to 2.3 times, and 34 that were run with spin 0.2 to 1.9. In semimetals and other hosts with few carriers, 46 gave 0.1 to 3.3 times. That leaves out the cases that we call unresolved and ten whose guests lay in another place, and no larger amount was compared. The functionals share these errors, so their spread is no bound on them.", "lab check": "This method narrowly passed its lab check on crystals. r²SCAN (or PBEsol, for three with moments) was off by a factor of 1.32 on average, where our limit for passing is 1.35, against the measured residual resistivities of 21 crystals with 2 to 26% of vacancies or solutes. It gave 0.6 to 1.3 times the measured value, but 3.5 times for one nitride whose perfect crystal is unstable. It put in the right order all ten pairs that differ only in amount, and whose measured values differ by over 20%. None had interstitials or exchanged atoms, and none was of NiAl, TiN, Ru, Mo, Rh or Ir.", "doubts": ["The perfect crystal should give zero, but gives 13 µΩ·cm in r²SCAN, 15 µΩ·cm in PBEsol and 14 µΩ·cm in LDA, as the fit can take low transitions between a crystal's own bands for scattering. This value may be too high by about as much.", "Spin–orbit coupling, which these values lack, raised the resistivity of a lone defect of their sort by 40% in our other runs.", "Some of these results are doubtful; see the notes after them."], "results": {"r²SCAN": {"the residual resistivity, in µΩ·cm": 130, "the same from each cell alone, µΩ·cm": [117, 156, 118], "the same from η of 0.2 to 0.6 eV, µΩ·cm": 148, "the same for the perfect crystal, which should give zero, µΩ·cm": 12.7, "states at the Fermi level, per eV and atom": 0.22}, "PBEsol": {"the residual resistivity, in µΩ·cm": 122, "the same from each cell alone, µΩ·cm": [107, 148, 111], "the same from η of 0.2 to 0.6 eV, µΩ·cm": 139, "the same for the perfect crystal, which should give zero, µΩ·cm": 14.5, "states at the Fermi level, per eV and atom": 0.23, "the perfect crystal's states there": 0.12}, "LDA": {"the residual resistivity, in µΩ·cm": 120, "the same from each cell alone, µΩ·cm": [105, 147, 110], "the same from η of 0.2 to 0.6 eV, µΩ·cm": 137, "the same for the perfect crystal, which should give zero, µΩ·cm": 14.5, "states at the Fermi level, per eV and atom": 0.23, "the perfect crystal's states there": 0.12}}, "the methods' range, as % of their mean": 8, "the resistivity over the number of defects for each 100 of all the sites, µΩ·cm": {"r²SCAN": 21, "PBEsol": 20, "LDA": 19}, "each element's rough share of the states at the Fermi level within the atoms' spheres, in r²SCAN, %": {"Al": 16, "Pt": 84}, "the relaxed cells, in PBEsol": {"density, g/cm³": 11.6, "the perfect crystal's density, g/cm³": 12.8, "swelling over the perfect crystal with as many sites, % by volume (unsure by 0.5 points or more)": -1.9, "the largest principal strain of any cell against the perfect crystal, at equal volumes, % (unsure by up to 2 points)": 0.2, "rms move of the atoms from their sites, Å": 0.07, "shortest and typical distance from an atom of the first element to the nearest of the second, Å": {"Pt–Pt": [2.91, 2.96], "Pt–Al": [2.47, 2.54], "Al–Al": [2.75, 2.95]}}, "the first cell": {"vectors, Å": [[0.014, -9.67, -9.664], [0.01, -9.673, 9.667], [-14.539, 0.018, 0.003]], "atoms, Å": [["Al", -5.59, -10.41, 4.08], ["Al", -6.49, -13.75, 1.67], ["Al", -8.11, -11.31, 0.79], ["Al", -8.92, -12.8, 3.14], ["Al", -5.58, -5.61, -0.76], ["Al", -6.53, -8.89, -3.12], ["Al", -8.01, -6.46, -4.0], ["Al", -8.96, -8.06, -1.54], ["Al", -5.6, -5.57, 4.06], ["Al", -6.53, -8.93, 1.65], ["Al", -8.02, -6.43, 0.72], ["Al", -8.95, -8.03, 3.18], ["Al", -5.62, -15.31, -0.72], ["Al", -6.5, -8.92, 6.5], ["Al", -8.01, -6.5, 5.61], ["Al", -8.85, -17.64, -1.6], ["Al", -5.63, -0.77, -0.75], ["Al", -6.57, -4.12, -3.17], ["Al", -8.02, -11.35, 5.6], ["Al", -8.85, -3.19, -1.66], ["Al", -5.57, -10.45, -5.65], ["Al", -6.5, -4.0, 1.61], ["Al", -8.03, -1.69, 0.7], ["Al", -8.91, -12.82, -6.5], ["Al", -5.6, -10.41, -0.73], ["Al", -6.5, -13.73, -3.16], ["Al", -8.0, -11.31, -4.07], ["Al", -8.95, -12.82, -1.62], ["Al", -5.58, -5.59, -5.58], ["Al", -6.51, -8.87, -8.09], ["Al", -7.95, -16.23, 0.71], ["Al", -8.92, -8.0, -6.47], ["Al", -0.73, -10.41, 4.09], ["Al", -1.61, -13.74, 1.66], ["Al", -3.14, -11.31, 0.74], ["Al", -4.05, -12.85, 3.18], ["Al", -0.76, -5.68, -0.73], ["Al", -1.62, -8.91, -3.14], ["Al", -3.15, -6.5, -4.07], ["Al", -4.03, -7.99, -1.62], ["Al", -0.76, -5.56, 4.09], ["Al", -1.68, -8.86, 1.62], ["Al", -3.1, -6.57, 0.69], ["Al", -4.07, -7.99, 3.17], ["Al", -0.7, -15.3, -0.86], ["Al", -1.61, -8.86, 6.54], ["Al", -3.17, -6.47, 5.61], ["Al", -4.04, -17.66, -1.64], ["Al", -0.75, -10.42, 8.91], ["Al", -1.64, -4.11, -3.18], ["Al", -3.15, -11.35, 5.6], ["Al", -4.09, -3.18, -1.64], ["Al", -0.74, -10.43, -5.59], ["Al", -1.68, -4.08, 1.65], ["Al", -3.25, -1.7, 0.78], ["Al", -4.17, -3.11, 3.07], ["Al", -0.75, -10.4, -0.83], ["Al", -1.62, -13.63, -3.16], ["Al", -3.2, -11.31, -4.08], ["Al", -4.07, -12.83, -1.66], ["Al", -0.67, -15.3, 4.01], ["Al", -1.62, -8.85, -7.98], ["Al", -3.16, -16.18, 0.76], ["Al", -4.07, -8.01, -6.51], ["Al", -10.45, -10.5, 4.05], ["Al", -11.33, -13.72, 1.65], ["Al", -12.83, -11.28, 0.77], ["Al", -13.67, -12.79, 3.2], ["Al", -10.42, -5.59, -0.76], ["Al", -11.42, -8.98, -3.1], ["Al", -12.85, -6.48, -4.08], ["Al", -13.72, -8.11, -1.68], ["Al", -10.45, -5.58, 4.1], ["Al", -11.36, -8.9, 1.66], ["Al", -12.88, -6.51, 0.76], ["Al", -13.79, -7.99, 3.19], ["Al", -10.43, -15.23, -0.74], ["Al", -11.35, -8.92, 6.5], ["Al", -12.94, -6.51, 5.64], ["Al", -13.82, -17.61, -1.7], ["Al", -10.44, -0.75, -0.75], ["Al", -11.36, -4.05, -3.2], ["Al", -12.77, -11.39, 5.51], ["Al", -13.76, -3.17, -1.67], ["Al", -10.44, -10.4, -5.57], ["Al", -11.35, -4.08, 1.67], ["Al", -12.87, -1.64, 0.75], ["Al", -13.78, -12.8, -6.47], ["Al", -10.49, -10.39, -0.81], ["Al", -11.36, -13.73, -3.15], ["Al", -12.88, -11.3, -3.98], ["Al", -13.78, -12.82, -1.69], ["Al", -10.43, -5.57, -5.57], ["Al", -11.37, -8.9, -8.0], ["Al", -12.9, -16.18, 0.8], ["Al", -13.82, -7.92, -6.55], ["Pt", -8.97, -13.73, 0.79], ["Pt", -8.07, -10.39, 3.1], ["Pt", -6.49, -12.81, 4.09], ["Pt", -5.55, -11.34, 1.68], ["Pt", -8.95, -8.92, -4.06], ["Pt", -6.61, -7.95, -0.68], ["Pt", -5.63, -6.47, -3.09], ["Pt", -8.02, -5.58, 3.16], ["Pt", -6.52, -7.99, 4.08], ["Pt", -5.56, -6.52, 1.67], ["Pt", -8.94, -8.93, 5.61], ["Pt", -7.97, -15.25, -1.64], ["Pt", -5.58, -16.22, -3.08], ["Pt", -8.98, -4.09, -4.09], ["Pt", -7.94, -10.39, 8.02], ["Pt", -5.59, -11.42, 6.57], ["Pt", -8.89, -4.07, 0.67], ["Pt", -7.93, -10.41, -6.58], ["Pt", -6.5, -12.8, -5.61], ["Pt", -8.93, -13.74, -4.07], ["Pt", -8.03, -10.4, -1.58], ["Pt", -6.51, -12.82, -0.72], ["Pt", -5.59, -11.31, -3.13], ["Pt", -8.9, -18.59, 0.74], ["Pt", -7.98, -15.24, 3.16], ["Pt", -6.51, -8.0, -5.56], ["Pt", -5.57, -16.19, 1.66], ["Pt", -4.05, -13.76, 0.72], ["Pt", -3.14, -10.39, 3.18], ["Pt", -1.63, -12.84, 4.1], ["Pt", -0.72, -11.32, 1.69], ["Pt", -4.1, -8.9, -4.07], ["Pt", -3.1, -5.61, -1.66], ["Pt", -0.71, -6.55, -3.12], ["Pt", -4.07, -8.93, 0.72], ["Pt", -3.16, -5.54, 3.13], ["Pt", -1.67, -7.92, 4.18], ["Pt", -0.74, -6.53, 1.66], ["Pt", -4.09, -8.93, 5.6], ["Pt", -3.07, -15.22, -1.71], ["Pt", -1.66, -17.61, -0.7], ["Pt", -4.11, -4.11, -4.07], ["Pt", -3.15, -10.41, 8.0], ["Pt", -1.66, -3.17, -0.74], ["Pt", -0.7, -11.36, 6.5], ["Pt", -4.18, -4.07, 0.69], ["Pt", -3.18, -10.41, -6.55], ["Pt", -1.7, -12.77, -5.53], ["Pt", -0.75, -1.68, 1.67], ["Pt", -4.1, -13.75, -4.1], ["Pt", -3.08, -10.37, -1.72], ["Pt", -1.61, -12.77, -0.78], ["Pt", -4.18, -8.98, -8.97], ["Pt", -3.07, -15.26, 3.12], ["Pt", -1.65, -7.98, -5.59], ["Pt", -13.83, -13.81, 0.73], ["Pt", -12.77, -10.41, 3.13], ["Pt", -13.82, -8.99, -4.06], ["Pt", -12.85, -5.6, -1.65], ["Pt", -11.35, -8.05, -0.68], ["Pt", -10.39, -6.54, -3.1], ["Pt", -13.86, -8.95, 0.66], ["Pt", -12.86, -5.55, 3.18], ["Pt", -11.37, -7.98, 4.11], ["Pt", -10.38, -6.54, 1.67], ["Pt", -13.8, -8.91, 5.58], ["Pt", -12.86, -15.24, -1.68], ["Pt", -11.36, -17.65, -0.74], ["Pt", -10.41, -16.17, -3.14], ["Pt", -13.73, -13.76, 5.55], ["Pt", -12.85, -10.4, 7.99], ["Pt", -11.36, -3.16, -0.73], ["Pt", -10.41, -11.36, 6.49], ["Pt", -13.79, -4.09, 0.75], ["Pt", -12.86, -10.37, -6.49], ["Pt", -11.36, -12.82, -5.57], ["Pt", -10.42, -11.32, -7.97], ["Pt", -13.82, -13.73, -4.06], ["Pt", -11.43, -12.72, -0.7], ["Pt", -10.45, -11.34, -3.15], ["Pt", -13.81, -18.54, 0.74], ["Pt", -12.8, -15.18, 3.14], ["Pt", -11.39, -7.98, -5.54], ["Pt", -10.4, -16.19, 1.68]]}, "notes_on_the_results": {"doubts": ["The perfect crystal has few or slow carriers, which so few k-points sample poorly, so with few or weak defects the value may be off severalfold."]}, "run_times": ["relaxations with the learned potential PET-MAD, and not DFT, 4 runs (180 to 192 atoms): 22 to 38 s each on 4 vCPUs (AMD EPYC, Intel Xeon).", "PBEsol relaxation, in VASP, 4 runs (180 to 192 atoms): 502 to 2,144 s each on 32 vCPUs (AMD EPYC, Intel Xeon).", "r²SCAN single point with optical matrix elements, in VASP, 6 runs (180 to 192 atoms): 1,382 to 2,272 s each on 32 vCPUs (AMD EPYC, Intel Xeon).", "PBEsol single point with optical matrix elements, in VASP, 6 runs (180 to 192 atoms): 783 to 1,330 s each on 32 vCPUs (AMD EPYC, Intel Xeon).", "LDA single point with optical matrix elements, in VASP, 6 runs (180 to 192 atoms): 755 to 1,507 s each on 32 vCPUs (AMD EPYC, Intel Xeon)."]}